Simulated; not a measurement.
{"formula": "TiNbZn", "space_group": "Fmm2", "property": "plasma frequency and Fermi velocity", "method": {"name": "r²SCAN", "program": "The DFT code and BoltzTraP2 26.3.1", "known_error": "In our tests on 28 metals, its plasma frequencies missed the measured ones by 13% in the median and were mostly too high, most of all in the magnets Fe and FeSn, at 1.7 and 2.6 times the measured."}, "notes": ["BoltzTraP2 interpolated the bands from 6760 irreducible k-points. The sums over the Fermi surface are at 300 K, without spin–orbit coupling. The plasma frequency is Drude's, unscreened. All electrons are taken to have one mean free path λ, which isn't calculated. Correlations that make electrons heavier are left out.", "These are the figures of the magnetic order that is given, and can change much with that order.", "The remaining notes are on the crystal's structure and ground state.", "r²SCAN can give a metal moments that are too large, or that the real one lacks, and can choose the wrong order."], "caution": "The crystal's structure or ground state is in some doubt; see the notes after the results.", "values": {"plasma_frequency_eV": 4.42, "rms_fermi_velocity_1e5_m_per_s": 4.64, "resistivity_times_mean_free_path_1e-16_ohm_m2": 12.8, "lowest_plasma_frequency_eV": 2.62, "highest_plasma_frequency_eV": 5.14, "resistivity_times_mean_free_path_along_best_axis_1e-16_ohm_m2": 9.18, "resistivity_times_mean_free_path_along_worst_axis_1e-16_ohm_m2": 37.1}, "structure": {"cell": {"a": 3.713, "b": 4.064, "c": 13.06}, "sites": [["Ti", "4a", 0, 0, 0], ["Nb", "4a", 0, 0, 0.3253], ["Zn", "4a", 0, 0, 0.6599]], "relaxed_in": "r²SCAN", "starting_structure": "a calculated one from the Alexandria database"}, "ground_state": {"method": "r²SCAN", "program": "dft", "energy_above_hull_meV_per_atom": 62, "magnetic_order": "antiferromagnetic", "kind_of_order_is_decided_in_this_method": false}, "notes_on_the_results": {"notes": ["The plasma frequency is 5.14 eV along a, 5.04 along b and 2.62 along c, with a root mean square of 4.42. On their own k-mesh, these sums have 0.57 states per eV and atom at the Fermi level.", "The resistivity times λ is 9.18 × 10⁻¹⁶ Ω m² along a, 10.2 along b and 37.1 along c, with a harmonic mean of 12.8.", "The remaining notes are on the crystal's structure and ground state.", "The magnetic order is undecided, since the lowest states are too close to rank with confidence."]}, "run_times": {"this_property": ["r²SCAN single point with band energies, 14 runs (6 atoms, 2,304 k-points, spin-polarised): from 17 s (bands at 170 k-points) to 50 s (bands at 1,352 k-points) on 16 vCPUs (AMD EPYC), summing to 8.4 min.", "BoltzTraP2, band interpolation and Boltzmann transport, 4 runs (6 atoms, 10 bands): from 14 s (170 irreducible k-points) to 42 s (2,527 irreducible k-points) on 4 vCPUs (Intel Xeon), summing to 87 s.", "BoltzTraP2, band interpolation and Boltzmann transport (6 atoms, 10 bands, 6,760 irreducible k-points): 2.9 min on 32 vCPUs (AMD EPYC).", "Together these used 3.9 vCPU-hours."]}}